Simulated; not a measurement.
{"property": "adsorption energy", "adsorbate": "Ti(NMe2)4", "adsorbate_name": "tetrakis(dimethylamido)titanium", "adsorbate_formula": "C8H24N4Ti", "surface": "a free monolayer of MoS₂", "series": ["Adsorption of compounds of Ti on a free monolayer of MoS₂, changing the ligands", "Adsorption of the compounds M(NMe2)4 on a free monolayer of MoS₂, changing the central atom M", "Adsorption of Ti(NMe2)4 on layered materials, changing the material"], "definition": "The energy of the slab with one adsorbate, less those of the relaxed clean slab and the free adsorbate, so that a negative one means binding. It has no zero-point, thermal or spin–orbit term.", "method": "Plane-wave PAW DFT, with a dipole correction and Gaussian smearing of 0.01 eV, extrapolated to none. r²SCAN+rVV10 relaxed the slabs at a cutoff of 570 eV with a shifted 2×2 mesh. rev-vdW-DF2, RPBE-D3, HSE06-D3 and ωB97M-V are self-consistent single points on those structures, at 510 eV (570 for ωB97M-V). D3 is the dftd3 library's, with zero damping for RPBE and Becke–Johnson damping for HSE06. The free adsorbate is in a box, at Γ, relaxed from a conformer that the learned potential OrbMol chose. The DFT code's cutoffs are the middle of a smooth edge, and its single points have its search for lower electronic states. The slab's runs have no spin, and that with the adsorbate was tested for a magnetic state.", "slab": "The sheet has the bulk crystal's lattice, and one atom is held so that it can't drift. Its cell has 32 S and 16 Mo, and one adsorbate on one side, which is 0.72 per nm².", "search": "The learned potential PET-MAD with D3 and another learned potential proposed poses from 240 starts and 48 further moves. DFT took a few steps in 10 trials, and went on to relax 4. The search was for the whole molecule, and didn't look for its reactions, whose products may lie much lower. Starts were put in contact, so a barrier may lie between the gas and a structure here.", "known_errors": "Against 9 measured energies of hydrocarbons, N₂ and CO on graphite or graphene, r²SCAN+rVV10 passed our check. It missed them by 0.01 eV on average (3% of their mean), and changes between like cases by 0.02 eV (7%). The other methods' errors in the energies were 6% in rev-vdW-DF2 and 6% in RPBE-D3. None of those adsorbates had Ti, so this case counts as unchecked. In 76 adsorptions of molecules on silicon and, less often, its oxide and nitride, mostly weak ones, the mean differences from our values corrected to CCSD(T) were 8% (0.05 eV) for r²SCAN+rVV10, 10% for rev-vdW-DF2, 12% for ωB97M-V, 15% for RPBE-D3 and 17% for HSE06-D3. In 70 random cases, two searches that were at least as thorough as this one differed by over 0.05 eV in five (by up to 1.2 eV, or about 50%), and in a sixth only one of them found a minimum with the molecule whole. So a lower structure is missed in a few per cent or more. In 25 cases, 1.3 to 2 times the area moved the energy by 0.02 eV on average (1%), and 0.19 at most. In 27 cases on nine crystalline faces, a slab half as thick again moved it by 0.01 eV on average (1%) and 0.08 at most, but on rutile TiO₂(110) the thickness moved it by up to 0.3 eV (12%).", "adsorption_energy_eV": {"r²SCAN+rVV10": -0.69, "rev-vdW-DF2": -0.67, "RPBE-D3": -0.78, "HSE06-D3": -0.99, "ωB97M-V": -0.81}, "agreement": "The 5 functionals agree on the sign. They span 0.32 eV, or 46% of r²SCAN+rVV10's value.", "log10_of_the_desorption_rate_per_s": {"about": "Only an estimate, which takes the binding energy for the barrier. Its prefactor of 1e16 per second is assumed, and could be off by two or three powers of ten. Each 0.1 eV of error in the energy is about another, and r²SCAN+rVV10 mostly binds too strongly, so the true rate is probably higher, and may lie outside the range. A reaction may come first.", "150 °C": {"r²SCAN+rVV10": 8, "range_over_the_functionals": [4, 8]}, "300 °C": {"r²SCAN+rVV10": 10, "range_over_the_functionals": [7, 10]}}, "in_r²SCAN+rVV10": {"geometry": {"about": "A bond here is a distance within 0.4 Å of the sum of two covalent radii, or 0.3 Å with H.", "binding": "No atom of it is within bonding distance of the surface, and it has no ordinary hydrogen bond.", "pair_that_comes_nearest_to_a_bond_ang": {"adsorbate H to surface S": 2.79}, "height_of_its_lowest_C_over_the_outermost_S_ang": 3.19, "its_most_changed_bonds_free_and_adsorbed_ang": {"Ti–N": [[1.913, 1.897], [1.913, 1.928], [1.913, 1.924], [1.913, 1.91]]}, "largest_move_in_the_slab_but_for_H_ang": {"S": 0.01}, "shortest_distance_to_its_periodic_images_ang": 5.48}, "parts_of_the_energy_eV": {"straining_the_slab": 0.0, "straining_the_adsorbate": 0.04, "between_its_periodic_images_without_the_slab": -0.01, "joining_the_two_in_those_shapes": -0.72}, "rVV10's_term_within_the_whole_eV": -0.57, "bader_charges_e": {"net_on_the_adsorbate's_atoms": 0.04}, "dipole_of_the_free_adsorbate_debye": 0.01, "shift_of_the_vacuum_level_on_adsorption_eV": -0.23, "structure": {"about": "In Å, from the slab's nearest atom, with z along the outward normal.", "cell_ang": [[12.693, 0.0, 0.0], [-6.346, 10.992, 0.0], [0.0, 0.0, 27.0]], "adsorbate": ["Ti -0.25 3.78 4.45", "C -2.96 4.66 3.80", "N -1.56 4.99 3.73", "C -1.35 6.34 3.27", "H -3.52 5.40 4.40", "H -3.43 4.62 2.81", "H -3.11 3.69 4.28", "H -1.80 6.51 2.27", "H -0.29 6.57 3.19", "H -1.81 7.08 3.95", "C -0.66 2.18 6.96", "N -0.79 3.43 6.25", "C -1.43 4.45 7.06", "H -1.64 1.79 7.27", "H -0.18 1.43 6.32", "H -0.05 2.29 7.87", "H -1.53 5.38 6.50", "H -0.85 4.66 7.97", "H -2.43 4.13 7.38", "C -1.27 1.25 3.35", "N -0.10 2.04 3.63", "C 1.12 1.30 3.44", "H -2.19 1.82 3.50", "H -1.32 0.35 3.99", "H -1.28 0.89 2.31", "H 1.99 1.92 3.66", "H 1.16 0.41 4.08", "H 1.22 0.94 2.40", "C 2.36 4.99 5.58", "N 1.46 4.60 4.52", "C 1.99 4.85 3.20", "H 1.90 4.77 6.55", "H 3.31 4.46 5.52", "H 2.58 6.07 5.54", "H 1.27 4.52 2.43", "H 2.18 5.92 3.02", "H 2.93 4.31 3.01"], "nearest_atoms_of_the_slab": ["S 0.00 0.00 0.00", "S -3.18 5.50 0.00", "S -1.59 8.25 0.01", "S 0.00 5.50 0.01", "S -1.59 2.76 0.01", "S 1.58 2.75 0.01", "S -3.17 0.01 0.01", "S 3.17 5.50 0.01", "S 3.17 0.00 0.01", "S -4.76 2.76 0.01", "Mo -1.59 6.42 -1.55", "S 4.76 2.75 0.01", "S 1.58 8.25 0.01", "Mo -1.59 0.92 -1.55"]}}, "orbital_levels_from_the_vacuum_eV": {"about": "A thin slab's edges differ from a thick crystal's, and may be those of either face. An empty level within 1.2 eV of the vacuum is left out.", "r²SCAN+rVV10": {"clean_slab_over_the_whole_zone": {"highest_filled": -6.16, "lowest_empty": -4.4}, "free_adsorbate": {"highest_filled": -4.76, "lowest_empty": -1.29}, "clean_slab_on_the_mesh": {"highest_filled": -6.19, "lowest_empty": -4.34}, "with_the_adsorbate_on_the_mesh": {"highest_filled": -4.77, "lowest_empty": -4.11, "shares_of_those_on_the_adsorbate": [0.98, 0.0]}}, "HSE06": {"clean_slab_over_the_whole_zone": {"highest_filled": -6.38, "lowest_empty": -4.23}, "free_adsorbate": {"highest_filled": -5.4}, "clean_slab_on_the_mesh": {"highest_filled": -6.44, "lowest_empty": -4.16}, "with_the_adsorbate_on_the_mesh": {"highest_filled": -5.37, "lowest_empty": -4.04, "shares_of_those_on_the_adsorbate": [0.98, 0.0]}}}, "runs_below": "They are those on the slab with its adsorbate, and any that ran out of memory. The references' had like inputs, and are left out with their warnings. The first steps were stopped after six on purpose, which the DFT code can call a failure.", "run_times": ["run in the DFT code that needed more memory, 3 runs: 79 to 382 s each on 8 vCPUs (AMD EPYC).", "relaxations with a learned potential, and not DFT (85 atoms): 37 s on one shared H100.", "search for poses with the learned potential PET-MAD-S 1.6.0 and D3 (85 atoms): 1,400 s on 16 vCPUs (AMD EPYC).", "r²SCAN+rVV10 first steps from several poses in the DFT code, 3 runs (85 atoms): 442 to 1,073 s each on 8 vCPUs (AMD EPYC).", "r²SCAN+rVV10 relaxation, 4 runs (85 atoms): 221 to 552 s each on 8 vCPUs (AMD EPYC).", "r²SCAN+rVV10 single point, 2 runs (85 atoms): 423 to 508 s each on 16 vCPUs (AMD EPYC).", "rev-vdW-DF2 and RPBE single points (85 atoms): 99 s on 8 vCPUs (AMD EPYC).", "HSE06 single point (85 atoms): 30 s on one H200.", "ωB97M-V single point (85 atoms): 58 s on one H200."]}